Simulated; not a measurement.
{"formula": "GdFe3(BO3)4", "space_group": "R32", "property": "the elastic constants, and the bulk, shear and Young's moduli", "method": {"name": "small strains, starting from the crystal as relaxed in r²SCAN+U (U = 2.5 eV on Fe)", "program": "our DFT code", "run_in": "r²SCAN+U", "as_run": ["Our DFT code strained the relaxed crystal, in r²SCAN+U."], "by_quantity": ["bulk modulus: r²SCAN+U, Hill's mean"], "in_general": "The cell is strained slightly along each independent direction, its atoms are relaxed, and the elastic constants are read from the stresses, in the ground state's own method and magnetic order. The moduli are Hill's means for a dense polycrystal at 0 K. They say how a perfect crystal gives at first, and nothing of when it yields or breaks. Our DFT code, VASP or ABINIT gives the forces and stresses, and our own scripts fit the constants to them. Outside our DFT code they also relax the atoms, and they correct VASP's stress for its cutoff."}, "notes": ["Our DFT code strained the relaxed crystal, in r²SCAN+U."], "structure": {"cell": {"a": 9.578, "c": 7.6}, "sites": [["Gd", "3a", 0, 0, 0], ["Fe", "9d", 0.5488, 0, 0], ["B", "3b", 0, 0, 0.5], ["B", "9e", 0.4489, 0, 0.5], ["O", "9e", 0.5923, 0, 0.5], ["O", "9e", 0.8562, 0, 0.5], ["O", "18f", 0.0237, 0.2112, 0.1826]], "relaxed_in": "r²SCAN+U (U = 2.5 eV on Fe)", "starting_structure": "a measured one from the Crystallography Open Database"}, "values": {"bulk_modulus_in_GPa": 181, "shear_modulus_in_GPa": 59, "Young's_modulus_in_GPa": 159}, "notes_on_the_results": {"notes": ["Elastic constants in GPa (atoms relaxed under strains of about 1%, x along a and y in the plane of a and b): C₁₁ = 337, C₁₂ = 188, C₁₃ = 111, C₃₃ = 214, C₄₄ = 50.3, C₁₄ = 28.6.", "A polycrystal, by Hill's mean: bulk modulus 181 GPa, shear modulus 58.9 GPa, Young's modulus 159 GPa, Poisson's ratio 0.35."]}, "run_times": {"this_calculation": ["Our DFT code, r²SCAN+U relaxation in a fixed cell for the elastic constants, 5 runs (40 atoms, 50 k-points, spin-polarised): from 34 s (3 steps) to 1.9 min (5 steps) on 16 vCPUs (AMD EPYC), summing to 7.3 min."]}}